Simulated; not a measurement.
{"formula": "MgAu7Al2", "space_group": "I4/mmm", "property": "relaxed structure and formation energy", "method": {"name": "r²SCAN", "program": "dft", "known_error": "On alloys and other crystals with few anions or none in our tests, it missed measured formation enthalpies by 0.05 eV per atom and volumes by 1.5% on average. Its competing phases and elements may have used any of our builds. Put on one zero, their energies agreed within 0.13 meV per atom in nine of ten, but about one magnetic run in fifty ended in another state."}, "notes": ["A learned potential took the relaxation's first steps, and DFT finished it. No distortion of lower symmetry was looked for, except any that an order of spins or orbitals brings, so the crystal may be unstable against one.", "The values with spin–orbit coupling rest on a further run, with no atom moved. All the others leave it out.", "The hull is built from a list of measured and predicted phases of these elements, in the same method. Most of those were relaxed by a learned potential and then loosely by DFT, which in a few left the potential's cell as it was.", "In our tests the cohesive energies of 22 transition metals missed by 0.4 eV per atom on average, and a compound carries its elements' errors in proportion.", "The states at the Fermi level are averaged over about 0.1 eV.", "A label such as Au1 counts that element's sites, in the structure's order.", "The formation energy is relative to hcp Mg, fcc Au and fcc Al.", "Our list of phases has no other structure of this formula, so none was compared."], "values": {"formation_energy_eV_per_atom": -0.35, "energy_above_hull_meV_per_atom": 8, "cohesive_energy_eV_per_atom": 3.64, "band_gap_eV": 0.0, "states_at_fermi_level_per_eV_per_atom": 0.28, "unenhanced_sommerfeld_coefficient_mJ_per_K2_per_mol_of_atoms": 0.66, "density_g_per_cm3": 13.48, "volume_Å3_per_atom": 17.95, "magnetic_order": "none", "formation_energy_with_spin_orbit_eV_per_atom": -0.36, "band_gap_with_spin_orbit_eV": 0.0, "states_at_fermi_level_with_spin_orbit_per_eV_per_atom": 0.29, "dimensions_of_bonding": 3, "is_polar": false, "nearest_neighbours_Å": {"Au–Al": 2.59, "Au–Au": 2.88, "Mg–Au": 2.88}, "neighbours": {"Mg": "12 Au (8 at 2.88 and 4 at 3.04 Å) [cuboctahedron]", "Au1": "8 Au at 2.88 Å and 4 Mg at 3.04 Å", "Au2": "4 Al at 2.62 Å and 6 Au (2 at 2.94 and 4 at 3.04 Å)", "Au3": "2 Al at 2.59 Å (112° apart), 2 Mg at 2.88 Å and 7 Au (2 at 2.88, 1 at 2.94 and 4 at 3.04 Å)", "Al": "8 Au (4 at 2.59 and 4 at 2.62 Å) [cube]"}, "lowest_mixture_of_other_formulas": [{"formula": "Au7Al4", "space_group": "P2_1/m", "share_of_atoms": 0.5, "formation_energy_eV_per_atom": -0.349, "structure_is_from": "our own calculations"}, {"formula": "Mg3Au10", "space_group": "P6_3/m", "share_of_atoms": 0.433, "formation_energy_eV_per_atom": -0.382, "structure_is_by_analogy": true}, {"formula": "Au8Al3", "space_group": "R-3c", "share_of_atoms": 0.067, "formation_energy_eV_per_atom": -0.274, "structure_is_from": "the Materials Project"}], "energy_above_that_mixture_meV_per_atom": 8}, "structure": {"cell": {"a": 4.297, "c": 19.446}, "sites": [["Mg", "2a", 0, 0, 0], ["Au", "2b", 0, 0, 0.5], ["Au", "4d", 0, 0.5, 0.25], ["Au", "8g", 0, 0.5, 0.0989], ["Al", "4e", 0, 0, 0.3268]], "relaxed_in": "r²SCAN", "before_relaxation": {"source": "a calculated one from the Alexandria database", "space_group": "I4/mmm", "cell": {"a": 4.311, "c": 19.896}, "sites": [["Mg", "2a", 0, 0, 0], ["Au", "2b", 0, 0, 0.5], ["Au", "4d", 0, 0.5, 0.25], ["Au", "8g", 0, 0.5, 0.0991], ["Al", "4e", 0, 0, 0.3264]]}}, "notes_on_the_results": {"notes": ["The relaxed crystal is itself among the listed phases, one from Alexandria.", "No lower state came from starting with parallel spins."]}, "run_times": {"relaxation_and_ground_state": ["The learned potential PET-MAD, first guess at the structure, which DFT may not use (10 atoms): 13 s on 4 vCPUs (Intel Xeon).", "r²SCAN single point, 5 runs (10 atoms): from 10 s (243 k-points, light settings) to 21 s (512 k-points) on 4 vCPUs (AMD EPYC), summing to 73 s.", "r²SCAN relaxation (10 atoms, 243 k-points, 6 steps): 8 s on 16 vCPUs (AMD EPYC).", "r²SCAN single point with band energies (10 atoms, 243 k-points, bands at 127 k-points): 11 s on 16 vCPUs (AMD EPYC).", "r²SCAN single point with density of states (10 atoms, 147 k-points, 1,176-point k-mesh for the density of states): 18 s on 4 vCPUs (AMD EPYC).", "r²SCAN+SOC single point with density of states (10 atoms, 147 k-points, 1,176-point k-mesh for the density of states): 21 s on 16 vCPUs (AMD EPYC).", "Together these used 18 vCPU-minutes."]}}